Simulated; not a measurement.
{"formula": "MgZr2C", "space_group": "R-3m", "property": "orbital make-up of the electronic states", "method": {"name": "r²SCAN, with Löwdin's projections of the states", "program": "our DFT code", "known_error": "In our tests on 61 crystals, our DFT code and VASP agreed within 0.05 eV on a centre and 1 point on a share nine times in ten, but another choice of orbitals often changes a share by 10 to 60% of itself, and typically moves a centre by 0.1 eV, or by 0.3 for an early metal's d and 0.7 for a metal's p."}, "notes": ["Our DFT code projects the states on free atoms' orbitals, made orthogonal by Löwdin's method, and our own script averages over energy, so counts and shares are approximate.", "A shell's centre is the mean energy of the middle 80% of its filled states, over all its element's atoms, and its marks are the means around their 10% and 90% points. Its count includes its share of the bonds, so a formally empty shell has one too.", "Energies are from the Fermi level, and states are counted down to −17 eV. A shell may have gaps between its marks, so its centre is a mean and needn't be a level. Weight in a distant band can pull a mark far out, and the centre too.", "Densities of states are of both spins, and are converged to about 5%, except beside narrow peaks and in dips. Those at the Fermi level are averaged over about 0.1 eV, so beside a steep edge they take in its tail.", "The rest of the states lies in shells that aren't named, such as most elements' outer s, or in no orbital, as between the atoms. Most metals' empty p shells aren't projected on, so their neighbours' counts and shares take in part of that weight."], "structure": {"cell": {"a": 3.326, "c": 23.624}, "sites": [["Mg", "3a", 0, 0, 0], ["Zr", "6c", 0, 0, 0.2195], ["C", "3b", 0, 0, 0.5]], "relaxed_in": "r²SCAN", "starting_structure": "a calculated one from the Alexandria database"}, "values": {"filled_shells": {"Zr 4d": {"electrons_per_atom": 3.0, "centre_eV": -2.24, "lower_mark_eV": null, "upper_mark_eV": -0.5}, "C 2p": {"electrons_per_atom": 3.3, "centre_eV": -3.37, "lower_mark_eV": -4.6, "upper_mark_eV": -2.3}}, "states_at_the_fermi_level_per_eV_per_atom": 0.36, "mean_states_per_eV_per_atom_in_ranges_from_the_fermi_level": {"−1.5 to 0 eV": 0.67, "−0.3 to 0 eV": 0.26, "0 to 0.3 eV": 0.59, "0 to 1.5 eV": 0.55}, "shares_at_the_fermi_level_percent": {"Zr 4d": 68, "C 2p": 6, "the rest": 26}, "states_at_the_fermi_level_per_eV_per_atom_of_its_element": {"Zr 4d": 0.49, "C 2p": 0.079}}, "ground_state": {"method": "r²SCAN", "program": "our DFT code", "energy_above_hull_meV_per_atom": 0, "magnetic_order": "none"}, "notes_on_the_results": {"notes": ["Part of Zr 4d lies far down, among the s bands, which pull its lower mark down to −6.5 eV, so that isn't given as a value.", "Within 1.5 eV of the Fermi level the density of states, per eV and atom and averaged over about 0.1 eV, is highest (1.08) at −0.70 eV. It stays above half of that from −1.48 to −0.53 eV. Within 1.5 eV of the Fermi level it is lowest (0.26) at −0.20 eV."]}, "run_times": {"this_property": ["Our DFT code, r²SCAN single point with density of states (4 atoms, 12×12×12 k-mesh, 23×23×23 k-mesh for the density of states): 20 s on 16 vCPUs (Intel Xeon)."]}}